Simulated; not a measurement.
{"formula": "MgNi(TeO3)2", "space_group": "C2/c", "property": "Bader charges", "method": {"name": "r²SCAN+U (U = 2.4 eV on Ni), with Bader's analysis of the density", "program": "our DFT code", "known_error": "In our tests on over 100 crystals, our DFT code's and VASP's mean charges of an element differed by 0.01 e in the median, and by about 0.3 e at most, in perchlorates, where our DFT code's match a calculation with all the electrons."}, "notes": ["A Bader charge is not an oxidation state: in a salt it's usually smaller, and in an alloy it also counts how the atoms share the space.", "Our own script averages the atoms' charges, and gives any maximum of the density on a bond between two like atoms of a non-metal or metalloid to those atoms.", "The values leave out spin–orbit coupling.", "The remaining notes are on the crystal's structure and ground state.", "In our tests on oxides of divalent Mn or Ni, the gap in r²SCAN with a U was mostly too narrow, by up to 1.8 eV.", "r²SCAN+U can choose the wrong magnetic order, or give one to a crystal that really has none."], "values": {"mean_charges_e": {"Mg": 1.76, "Ni": 1.37, "Te": 2.32, "O": -1.29}, "mean_basin_volumes_Å3": {"Mg": 4.4, "Ni": 9.0, "Te": 16.7, "O": 12.9}}, "structure": {"cell": {"a": 9.406, "b": 10.606, "c": 4.995, "beta": 94.17}, "sites": [["Mg", "4e", 0, 0.2295, 0.25], ["Ni", "4e", 0, 0.9235, 0.25], ["Te", "8f", 0.1908, 0.3763, 0.709], ["O", "8f", 0.1066, 0.3539, 0.0324], ["O", "8f", 0.1208, 0.0817, 0.1152], ["O", "8f", 0.1392, 0.2035, 0.5883]], "relaxed_in": "r²SCAN+U (U = 2.4 eV on Ni)", "starting_structure": "a calculated one from the Alexandria database"}, "ground_state": {"method": "r²SCAN+U", "program": "our DFT code", "energy_above_hull_meV_per_atom": 138, "magnetic_order": "antiferromagnetic"}, "run_times": {"this_property": ["Our DFT code, r²SCAN+U single point with Bader charges (40 atoms, 90 k-points, spin-polarised): 1.9 min on 16 vCPUs (AMD EPYC)."]}}